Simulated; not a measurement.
{"formula": "Co2GaAl", "space_group": "Fm-3m", "property": "phonon spectrum", "method": {"name": "harmonic phonons by finite displacements in r²SCAN", "program": "The DFT code for the forces and phonopy 4.13 for the interpolation, with our own scripts for the force constants and sums", "known_error": "In our tests on crystals that r²SCAN makes magnetic metals, the highest optical frequency at Γ, without any longitudinal shift, was typically 4% from the measured one and at worst 19% (12 crystals), but it gave a stable ferromagnet (hcp Co) a large imaginary mode in two programs."}, "notes": ["The force constants are from frozen waves at 10 distinct wavevectors, on a superlattice that is at least 11 Å across.", "Its magnetic state has less symmetry than its space group, as has any distortion that comes with it, which can split modes, and where it makes two kinds of one named point, the softer is listed.", "The electrons are smeared by 0.15 eV, which weakens any anomaly that comes from the Fermi surface.", "The sums over the modes are given whether or not the crystal survives to each temperature, and leave out anharmonicity, thermal expansion, the electrons' part and the spins' part.", "The k-points can move a metal's low modes far: in our tests a denser mesh raised one by half in one metal, and made a large imaginary one real in another.", "The spectrum is that of this magnetic state, and weak moments that the real metal lacks could hide an instability.", "An instability that the Fermi surface causes between the calculated wavevectors could be missed, as could a weak one to a uniform strain.", "The Debye temperature is that of a Debye spectrum with the same mean frequency, and can lie far from the usual one, which rests on the sound waves.", "The dispersion's lines are in the reciprocal axes of the conventional cell, and run from Γ up to the wave that doubles the primitive cell. A point with * is interpolated, which is least sure for the lowest branches, and can make a real mode imaginary. The moments make some equivalent directions unlike. Each line is only one of those, and its indices don't say which.", "The remaining notes are on the crystal's structure and ground state.", "r²SCAN puts the magnetic metals Cr, Fe and Co too low in energy beside many of their compounds, so one that has been made can seem unstable, most of all where that element is among its competing phases.", "r²SCAN can give a metal moments that are too large, or that the real one lacks, and can choose the wrong order."], "caution": "The crystal's structure or ground state is in some doubt; see the notes after the results.", "values": {"has_imaginary_modes": false, "highest_frequency_cm-1": 369, "optical_frequencies_at_gamma_cm-1": [232, 238, 245, 245, 246, 246, 336, 347, 347], "frequencies_at_zone_boundary_cm-1": {"L": [139, 152, 166, 179, 203, 234, 252, 259, 261, 336, 344, 346], "X": [140, 154, 198, 200, 200, 226, 228, 231, 256, 354, 361, 368]}, "dispersion_cm-1": {"(ζ, 0, 0)": {"ζ = 0": [0, 0, 0, 232, 238, 245, 245, 246, 246, 336, 347, 347], "ζ = 1/4*": [63, 63, 94, 214, 214, 241, 246, 254, 259, 338, 348, 351], "ζ = 1/2": [118, 119, 169, 185, 190, 232, 241, 255, 259, 343, 353, 363], "ζ = 3/4*": [146, 153, 179, 182, 202, 227, 242, 243, 245, 351, 359, 369], "ζ = 1": [140, 154, 198, 200, 200, 226, 228, 231, 256, 354, 361, 368]}, "(ζ, ζ, 0)": {"ζ = 0": [0, 0, 0, 232, 238, 245, 245, 246, 246, 336, 347, 347], "ζ = 1/4*": [76, 87, 134, 204, 206, 235, 246, 260, 260, 338, 348, 353], "ζ = 1/2": [129, 152, 172, 193, 215, 233, 243, 247, 256, 338, 348, 351], "ζ = 3/4*": [158, 175, 182, 199, 212, 221, 227, 237, 269, 335, 353, 354], "ζ = 1": [165, 165, 193, 193, 200, 234, 235, 235, 248, 341, 360, 360]}, "(ζ, ζ, ζ)": {"ζ = 0": [0, 0, 0, 232, 238, 245, 245, 246, 246, 336, 347, 347], "ζ = 1/8*": [48, 50, 84, 217, 223, 233, 248, 253, 259, 338, 347, 349], "ζ = 1/4*": [88, 94, 156, 201, 205, 216, 253, 258, 262, 340, 348, 351], "ζ = 3/8*": [121, 130, 181, 192, 195, 224, 252, 258, 260, 339, 347, 347], "ζ = 1/2": [139, 152, 166, 179, 203, 234, 252, 259, 261, 336, 344, 346]}}, "density_of_states": {"bin_width_cm-1": 20, "percent_of_modes": [0, 0, 0, 1, 1, 2, 4, 7, 8, 10, 11, 13, 13, 5, 0, 0, 3, 21, 1]}, "mean_frequency_cm-1": 239, "mean_frequency_by_element_cm-1": {"Co": 218, "Ga": 200, "Al": 320}, "debye_temperature_of_the_mean_frequency_K": 458, "widest_gap_cm-1": 54, "branch_groups": [{"branches": 9, "range_cm-1": [0, 281], "kinetic_energy_percent": {"Co": 61, "Ga": 32}}, {"branches": 3, "range_cm-1": [335, 369], "kinetic_energy_percent": {"Al": 80, "Co": 17}}], "zero_point_energy_meV_per_atom": 44.4, "vibrational_free_energy_meV_per_atom": {"50 K": 44, "100 K": 43, "200 K": 32, "298 K": 11, "600 K": -93, "1000 K": -289}, "vibrational_entropy_J_per_K_mol_atoms": {"50 K": 0.8, "100 K": 5.2, "200 K": 15.9, "298 K": 24.2, "600 K": 40.6, "1000 K": 53.1}, "isochoric_heat_capacity_J_per_K_mol_atoms": {"50 K": 2.6, "100 K": 10.8, "200 K": 19.4, "298 K": 22.2, "600 K": 24.2, "1000 K": 24.7}, "isochoric_specific_heat_at_298_K_J_per_g_K": 0.414, "mean_on_site_force_constant_N_per_m": {"Co": 176, "Ga": 176, "Al": 169}, "rms_displacement_along_one_axis_at_298_K_Å": {"Co": 0.061, "Ga": 0.061, "Al": 0.064}, "rms_displacement_along_one_axis_at_0_K_Å": {"Co": 0.038, "Ga": 0.037, "Al": 0.046}}, "structure": {"cell": {"a": 5.69}, "sites": [["Co", "8c", 0.25, 0.25, 0.25], ["Ga", "4a", 0, 0, 0], ["Al", "4b", 0.5, 0.5, 0.5]], "relaxed_in": "r²SCAN", "starting_structure": "a calculated one from the Alexandria database"}, "ground_state": {"method": "r²SCAN", "program": "dft", "energy_above_hull_meV_per_atom": 2, "magnetic_order": "antiferromagnetic"}, "notes_on_the_results": {"notes": ["The zone's boundary is listed only where a wave doubles the cell. The softest mode there has 56% of its kinetic energy on Ga and 44% on Co, and moves the atoms mostly across the wavevector. Ga moves furthest.", "The forces are those of its calculated antiferromagnetic order at 0 K.", "The remaining notes are on the crystal's structure and ground state.", "In its magnetic order, a distortion strains the crystal by up to 2.2%, which is averaged out in the structure that is given."]}, "run_times": {"this_property": ["r²SCAN single point, 29 runs (spin-polarised): from 26 s (8 atoms, 1,536 k-points) to 11 min (32 atoms, 384 k-points) on 16 vCPUs, summing to 1.8 h.", "phonopy, phonon spectrum and thermal properties from given force constants (4 atoms): 3 s on 4 vCPUs (AMD EPYC).", "phonopy, phonon density of states from given force constants (4 atoms): 2 s on 4 vCPUs (AMD EPYC).", "phonopy, phonon dispersion from given force constants (4 atoms): 2 s on 4 vCPUs (AMD EPYC).", "Together these used 28 vCPU-hours."]}}